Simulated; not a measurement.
{"formula": "CaNiCu", "space_group": "Imma", "property": "electric field gradients and quadrupole couplings", "method": {"name": "r²SCAN", "program": "our DFT code", "known_error": "In our tests on 74 crystals, 83 quadrupole couplings of various elements lay typically 10% from the measured ones, and within 25% four times in five, though small ones can be far off."}, "notes": ["The gradients are for atoms at rest. Vzz is the tensor's principal value of largest size. A coupling is the size of eQVzz/h, for the isotope's tabulated quadrupole moment Q (Stone, IAEA, INDC(NDS)-0833, 2021).", "The gradient at Ni is less sure than the known error says. In our repeats of gradients over 0.3 × 10²¹ V/m² that passed our other checks, our DFT code's and VASP's sizes differed by over a quarter at 17 of 48 sites of Ni and 12 of 44 of Ir, against 4% of all others."], "caution": "Some of these results are doubtful; see the notes after them.", "structure": {"cell": {"a": 5.072, "b": 5.179, "c": 7.237}, "sites": [["Ca", "4e", 0, 0.25, 0.6269], ["Ni", "4a", 0, 0, 0], ["Cu", "4c", 0.25, 0.25, 0.25]], "relaxed_in": "r²SCAN", "starting_structure": "a calculated one from the Open Quantum Materials Database"}, "values": {"sites": {"Ca": {"Vzz_1e21_V_per_m2": -0.16, "asymmetry": 0.82, "isotope": "43Ca", "quadrupole_coupling_size_MHz": 0.16, "highest_NQR_line_MHz": 0.032}, "Ni": {"Vzz_1e21_V_per_m2": -3.27, "asymmetry": 0.23, "isotope": "61Ni", "quadrupole_coupling_size_MHz": 12.8, "highest_NQR_line_MHz": 6.45}, "Cu": {"Vzz_1e21_V_per_m2": -5.45, "asymmetry": 0.22, "Vzz_axis": "at 42° to its shortest bond (to Cu)", "isotope": "63Cu", "quadrupole_coupling_size_MHz": 29.0, "highest_NQR_line_MHz": 14.6}}}, "ground_state": {"method": "r²SCAN", "program": "our DFT code", "energy_above_hull_meV_per_atom": 7, "magnetic_order": "none"}, "notes_on_the_results": {"notes": ["By Löwdin's projections, Cu's d orbitals hold 9.74 electrons, and dxy + dx²−y² − (dxz + dyz)/2 − dz² is +0.02, with z along the axis of Vzz. These counts move charge from anions to cations, so they compare only between sites with like neighbours, and to about 0.03 electron. A positive imbalance makes Vzz more positive, but uneven p orbitals, which aren't counted, often outweigh it.", "At Ca and Ni, a coarser mesh of k-points may change the gradient by up to a quarter, or by 0.04 × 10²¹ V/m² where it is small.", "Where the asymmetry is near 1, Vzz's sign and axis say little."]}, "run_times": {"this_property": ["Our DFT code, r²SCAN single point with electric field gradients (6 atoms, 16×16×16 k-mesh): 23 s on 16 vCPUs (AMD EPYC).", "Our DFT code, r²SCAN single point with electric field gradients (6 atoms, 2,000 k-points): 39 s on 4 vCPUs (AMD EPYC).", "Our DFT code, r²SCAN single point (6 atoms, 10×10×10 k-mesh): 34 s on 4 vCPUs (AMD EPYC).", "Together these used 11 vCPU-minutes."]}}